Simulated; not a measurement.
{"formula": "InV3O9", "space_group": "C2/c", "property": "lattice thermal conductivity", "of": {"temperature_K": 600}, "method": {"name": "the phonons' Boltzmann equation by relaxation times, with three-phonon and isotope scattering, and wave-like tunnelling between branches, on forces from r²SCAN", "program": "The DFT code and phono3py 4.13, with our own scripts for the force constants", "known_error": "In our tests near 300 K, some in PBEsol, crystals that were too anharmonic for this method or had imaginary modes came out at 0.3 to 4 times the measured value."}, "notes": ["The crystal is taken as perfectly ordered, and any mixing of its elements on one kind of site, as in a solid solution, would usually lower the conductivity, and greatly if their masses differ widely.", "An element's sites are numbered in the order in which the structure lists them.", "Wavevectors q are in the reciprocal axes of the conventional cell.", "The remaining notes are on the crystal's structure and ground state.", "In our tests on thirteen oxides of pentavalent V, the gap in r²SCAN was from 13% narrower than the measured one to 30% wider, and more often wider."], "caution": "Some of these results are doubtful; see the notes after them.", "values": {"conductivity_W_per_m_K": null}, "structure": {"cell": {"a": 14.443, "b": 7.193, "c": 10.341, "beta": 125.92}, "sites": [["In", "4c", 0.25, 0.25, 0], ["V", "4e", 0, 0.4651, 0.25], ["V", "8f", 0.1159, 0.1016, 0.1773], ["O", "4a", 0, 0, 0], ["O", "8f", 0.0692, 0.3217, 0.193], ["O", "8f", 0.0967, 0.4039, 0.9025], ["O", "8f", 0.1534, 0.0296, 0.8324], ["O", "8f", 0.2252, 0.1266, 0.1666]], "relaxed_in": "r²SCAN", "starting_structure": "a calculated one from the Alexandria database"}, "ground_state": {"method": "r²SCAN", "program": "dft", "energy_above_hull_meV_per_atom": 0, "magnetic_order": "none"}, "notes_on_the_results": {"notes": ["The conductivity isn't settled, since the fitted force constants give imaginary phonons, among them one of 22i cm⁻¹ at q = (0, 2/3, 0) (in the Brillouin zone of C2/c), with 65% of its kinetic energy on O (23% on O4 and 19% on O3) and 25% on V (24% on V2), so the crystal may be unstable at 0 K in this method, though the error from the fit or the k-points can be as large in a soft mode.", "With the imaginary modes simply left out, phono3py gives 1.1 W/(m K) at 600 K, as a mean over directions, with principal values from 1.0 to 1.2. That is by relaxation times and tunnelling, and without four-phonon scattering. It may be far off, and counts as no value. In our test in DFT, five real crystals with modes of up to 110i cm⁻¹ came out at 0.3 to 1.9 times their measured conductivities.", "Its harmonic spectrum, by frozen waves, leaves it unsettled whether any mode is imaginary. The lowest came out at 6i cm⁻¹ at q = (0, 2/3, 0)."]}, "run_times": {"this_property": ["Drawing of randomly displaced supercells: 3 s on 4 vCPUs (AMD EPYC).", "r²SCAN single point, 70 runs: from 10 s (130 atoms, 1 k-point) to 39 s (130 atoms, 4 k-points) on 16 vCPUs (AMD EPYC), summing to 21 min.", "r²SCAN single point, 4 runs (78 atoms, 2 k-points): 25 to 27 s each on 4 vCPUs (AMD EPYC), summing to 1.7 min.", "r²SCAN DFPT permittivity and Born charges with their ground state (26 atoms, 24 k-points, further k-points of its own for the field's response): 25 s on 16 vCPUs (AMD EPYC).", "phono3py, harmonic phonons, after a fit of force constants to given forces (26 atoms, 210 q-points): 3.5 min on 16 vCPUs (AMD EPYC).", "phono3py, phonon Boltzmann transport by relaxation times with three-phonon scattering, after a fit of force constants to given forces (26 atoms, 210 q-points): 8.1 min on 16 vCPUs (AMD EPYC).", "Together these used 9.0 vCPU-hours."]}}